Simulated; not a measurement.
{"formula": "La6InTe5", "space_group": "C2/m", "property": "electric field gradients and quadrupole couplings", "method": {"name": "r²SCAN+rVV10", "program": "dft", "known_error": "In our tests on 74 crystals, 83 quadrupole couplings of various elements lay typically 10% from the measured ones, and within 25% four times in five, though small ones can be far off."}, "notes": ["The gradients are for atoms at rest. Vzz is the tensor's principal value of largest size. A coupling is the size of eQVzz/h, for the isotope's tabulated quadrupole moment Q (Stone, IAEA, INDC(NDS)-0833, 2021). A site's number counts its element's sites in the structure's order.", "Spin–orbit coupling is left out, which can move the gradients at and beside In and Te. In our tests it moved some heavy elements' by next to nothing, and Bi's in Bi₂Se₃ by over half."], "caution": "Some of these results are doubtful; see the notes after them.", "structure": {"cell": {"a": 7.946, "b": 13.777, "c": 7.945, "beta": 109.47}, "sites": [["La", "4i", 0.2449, 0, 0.7528], ["La", "8j", 0.2455, 0.1635, 0.246], ["In", "2a", 0, 0, 0], ["Te", "2d", 0, 0.5, 0.5], ["Te", "4g", 0, 0.3336, 0], ["Te", "4h", 0, 0.1693, 0.5]], "relaxed_in": "r²SCAN+rVV10", "starting_structure": "a calculated one from the Alexandria database"}, "values": {"sites": {"La1": {"Vzz_1e21_V_per_m2": -4.59, "asymmetry": 0.05, "isotope": "139La", "quadrupole_coupling_size_MHz": 22.9, "highest_NQR_line_MHz": 4.9}, "La2": {"Vzz_1e21_V_per_m2": -4.53, "asymmetry": 0.05, "isotope": "139La", "quadrupole_coupling_size_MHz": 22.6, "highest_NQR_line_MHz": 4.83}, "In": {"Vzz_1e21_V_per_m2": 0.71, "asymmetry": 0.1, "Vzz_axis": "along b", "isotope": "115In", "quadrupole_coupling_size_MHz": 13.3, "highest_NQR_line_MHz": 2.22}, "Te1": {"Vzz_1e21_V_per_m2": 4.67, "asymmetry": 0.65}, "Te2": {"Vzz_1e21_V_per_m2": 1.58, "asymmetry": 0.16}, "Te3": {"Vzz_1e21_V_per_m2": -2.81, "asymmetry": 0.05}}}, "ground_state": {"method": "r²SCAN+rVV10", "program": "dft", "energy_above_hull_meV_per_atom": 0, "magnetic_order": "none"}, "notes_on_the_results": {"notes": ["At In, a coarser mesh of k-points changes the gradient by 24%.", "By Löwdin's projections, In's p orbital along the axis of Vzz holds 0.88 electrons, and the two across it 0.88 each on average. These counts move charge from anions to cations, so they compare only between sites with like neighbours, and to about 0.03 electron. In our tests an imbalance of under 0.2 electron followed the gradient poorly.", "At La1, La2, Te1, Te2 and Te3, a coarser mesh of k-points may change the gradient by up to a quarter, or by 0.04 × 10²¹ V/m² where it is small."]}, "run_times": {"this_property": ["r²SCAN+rVV10 single point with electric field gradients, 2 runs (12 atoms): 18 s (240 k-points) and 32 s (8×8×8 k-mesh) on 16 vCPUs (AMD EPYC).", "r²SCAN+rVV10 single point (12 atoms, 240 k-points): 36 s on 16 vCPUs (AMD EPYC).", "Together these used 23 vCPU-minutes."]}}